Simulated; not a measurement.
{"series": "Capture at the levels of v_In in In₀.₅Ga₀.₅As, with In and Ga in alternate (001) planes (the real alloy is mostly random)", "what_changes": "the charge", "about": "These values are gathered from the members' own records, and the series may have further members that aren't given here. A pair of members is compared in the methods that have both. The methods disagree on it if two put it in opposite orders, each by more than any stated margin, and it's otherwise too close to tell if one is within that margin. Signs are counted likewise. A percentage is null where the mean size is within the margin. Agreement between methods doesn't show that they're right.", "quantities": [{"quantity": "the level above the valence band, in eV", "methods_and_checks": ["DFT, in supercells of 120 to 224 sites, with the screened hybrid HSE06, r²SCAN with 1/ε∞ of exact exchange (DD-r²SCAN), the middle-range hybrid HISS and plain r²SCAN. Each has its own band edges and its own curves, along the line between the two charges' minima. A small v is a vacancy. HSE06's levels passed their lab check, missing 55 measured ones, mostly in Si, Ge and GaN, by 0.13 eV on average (10% of the gap), while HISS's and r²SCAN's failed it. HSE06's differences within a host missed by 0.14 eV, nearly their own mean size, its only three in oxides were about 0.4 eV too shallow, and no gate oxide or silicon nitride was checked."], "members": [{"member": "(0/-1)", "note": "Its own record has further notes. It's outside the gap in HISS.", "HSE06": 0.02}, {"member": "(-1/-2)", "note": "It's outside the gap in r²SCAN.", "HSE06": 0.49, "DD-r²SCAN": 0.51, "r²SCAN": 0.36}]}, {"quantity": "the mean of the two charges' relaxation energies, in eV", "methods_and_checks": ["DFT, in supercells of 120 to 224 sites, with the screened hybrid HSE06, r²SCAN with 1/ε∞ of exact exchange (DD-r²SCAN), the middle-range hybrid HISS and plain r²SCAN. Each has its own band edges and its own curves, along the line between the two charges' minima. A small v is a vacancy. These missed their lab check: 20 in HSE06, mostly in GaN, were too large by 0.17 eV on average (53% of their mean), as an offset and not a factor, though changes within a host were good to 28%."], "members": [{"member": "(0/-1)", "note": "Its own record has further notes."}, {"member": "(-1/-2)", "note": "r²SCAN's rests on an extended curve.", "HSE06": 0.15, "DD-r²SCAN": 0.14, "r²SCAN": 0.09}]}, {"quantity": "the classical barrier to capturing an electron, in eV, where the level is in the gap and the curves give one under 2.5", "methods_and_checks": ["DFT, in supercells of 120 to 224 sites, with the screened hybrid HSE06, r²SCAN with 1/ε∞ of exact exchange (DD-r²SCAN), the middle-range hybrid HISS and plain r²SCAN. Each has its own band edges and its own curves, along the line between the two charges' minima. A small v is a vacancy. These missed their lab check: half of 16 in HSE06 were 0.12 to 2.3 eV where the measured activation energy is under 0.09, so a high one doesn't show that the real capture is slow."], "members": [{"member": "(0/-1)", "note": "Its own record has further notes.", "HSE06": 0.03}, {"member": "(-1/-2)", "HSE06": 0.0, "DD-r²SCAN": 0.0}]}, {"quantity": "the classical barrier to capturing a hole, in eV, where the level is in the gap and the curves give one under 2.5", "methods_and_checks": ["DFT, in supercells of 120 to 224 sites, with the screened hybrid HSE06, r²SCAN with 1/ε∞ of exact exchange (DD-r²SCAN), the middle-range hybrid HISS and plain r²SCAN. Each has its own band edges and its own curves, along the line between the two charges' minima. A small v is a vacancy. These missed their lab check: half of 16 in HSE06 were 0.12 to 2.3 eV where the measured activation energy is under 0.09, so a high one doesn't show that the real capture is slow."], "members": [{"member": "(0/-1)", "note": "Its own record has further notes.", "HSE06": 0.02}, {"member": "(-1/-2)", "note": "HSE06's and DD-r²SCAN's rest on an extended curve."}]}]}